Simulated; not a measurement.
{"property": "capture of carriers at a defect's level", "host": "wurtzite AlN", "formula": "AlN", "space_group": "P6_3mc", "defect": "Si on a site of N", "symbol": "Si_N", "level": "(0/-1)", "series": ["Capture at the levels of Si_N in wurtzite AlN", "Capture at the (0/-1) level of Si_N in wurtzite AlN, alone and with a neighbouring defect", "Capture at the (0/-1) level of defects on a site of N in wurtzite AlN", "Capture at the (0/-1) level of Si on an anion's site, in several hosts"], "method": "Every value is calculated by DFT, and not measured, in our plane-wave PAW DFT code. Each is under its method's name: the screened hybrid HSE06; DD-r²SCAN, which is r²SCAN with a share of 1/ε∞ = 0.236 of unscreened exact exchange; the middle-range hybrid HISS; or plain r²SCAN, whose gap is too narrow. The cell has 160 sites, on r²SCAN's lattice, with one mean-value k-point and smooth cutoffs centred on 480 eV (HSE06 and HISS) and 510 eV (DD-r²SCAN and r²SCAN). Each charge's start came from a search of many sites, shapes and spins in r²SCAN and HSE06. HSE06 relaxed those starts. To find two states that a downhill path joins, one charge's structure is then given the other charge and relaxed. Each method relaxed both states at those spins, and followed each along the line through the minima, with closed shells kept unpolarised. Lower electronic states were searched for at both minima's structures, and not at the other points. The points take a looser SCF tolerance than the default, which moved a test's energy by under 0.2 meV. Where the carrier leaves its orbital on the defect, the difference of the two curves is extended as a straight line. Levels have Kumagai and Oba's correction (Phys. Rev. B 89, 195205), and count from that method's own band edges. The ions beyond the cell are added, as a second vibration that a point charge displaces, to the relaxation energies, Huang–Rhys factors, light, barriers and cross-sections. Cross-sections follow Alkauskas, Yan and Van de Walle (Phys. Rev. B 90, 075202), on each method's anharmonic curves. All take HSE06's electron–phonon coupling with the bands within 26 meV of the edge, uncorrected for the cell's charge, and a point charge's Sommerfeld factor at HSE06's harmonic mean mass. That analysis is by our own code. There is no spin–orbit coupling, dispersion term, vibrational entropy or narrowing of the gap by vibrations.", "lab_check": {"result": "This kind missed most of the marks that were set before it was compared with measurements. Only its levels passed. The figures are HSE06's, mostly for Si, Ge and GaN, and no gate oxide or silicon nitride was checked.", "levels": "Passed in HSE06 and DD-r²SCAN, and missed in the other two. 55 of 57 were found, and missed by 0.13 eV on average (10% of the gap), and by up to 0.67. DD-r²SCAN's missed by 0.13, HISS's by 0.18 and r²SCAN's by 0.28. Differences within a host missed by 0.14 eV, which is 90% of their mean size, though those over 0.2 eV had the right sign in 93% of pairs. The only three in oxides (Ga₂O₃ and ZnO) were all about 0.4 eV too shallow (34 to 71% of their depth). HSE06's gaps of GaN and AlN are 8% too narrow, and the other hybrids' 5 to 16% too wide. Oxides' gaps may be further off.", "relaxation_energies": "Missed. 20 were too large by 0.17 eV on average (53% of the measured mean), as an offset and not a factor, and the other hybrids' were larger still. In GaN about 0.07 eV of that comes from how the measured ones are defined. Changes within a host were good to 28%, and those over 0.1 eV had the right sign in 96% of pairs. Ten phonon energies were 37% too low, largely as they leave out the ions beyond the cell.", "light": "Missed. All 16 energies were too low, by 0.45 eV on average (17%; DD-r²SCAN's missed by 12% and HISS's by 11%) and by up to 1.3 in ZnO, though changes over 0.2 eV within a host all had the right sign. Ten widths in GaN were within 11% on average, but their order was unreliable.", "cross_sections": "Missed badly. 30 of 44 got a value. The 16 that release under three times their relaxation energy were off by a median factor of 10, and by up to 10⁵. The other 14 were off by a median factor of about 6,000, and by up to 10¹⁰ or more, nearly all too low, as were all 7 at attractive centres.", "barriers": "Missed. The cross-sections' own had a value for only 11, which missed by 0.02 eV on average, or as much as their size. Of the 16 classical barriers on the curves, 8 were under 0.1 eV, and the rest were 0.12 to 2.3 eV. So a high barrier or a small cross-section here doesn't show that the real capture is slow."}, "known_error": "A random sample, of 69 levels of 25 defects, was repeated in HSE06 in a cell about twice as large, at one k-point. In gaps over 2 eV the levels moved by 0.3% of the gap on average, the relaxation energies by 1.5% of their mean and the barriers by 5% of theirs. In narrower gaps those were 1.3%, 7% and 27%, the last mostly in a few cases. Cross-sections typically moved under twofold, but at worst by over 10⁵ (in Ge). By the later, fuller set of those repeats, about one in nine distances between the minima, and one in seven Huang–Rhys factors, moved by 10% or more. Searching 26 crossings in all coordinates changed their barriers by about 20% of their mean, and lowered 5 by over 0.1 eV. In a small cell, VASP's HSE06 repeated 172 sums of the two relaxation energies to 0.3% of their mean in the wider gaps, and to 0.5% in the narrower. In one more it ended in another electronic state, and was 55% higher. A barrier that rests on an extended curve is rough. Searching 47 defects again, with three times the random moves, found a state that was over 0.1 eV lower at 5 of their 154 stable charges (3%), all in oxides.", "definitions": "Q is the mass-weighted distance along the straight line from the higher charge's minimum (x = 0) to the lower's (x = 1). A charge's relaxation energy is its energy at the other's structure above its own minimum. Its phonon energy is from the cell's curvature along Q about that minimum, and its Huang–Rhys factor counts the phonons in its relaxation. A barrier on the curves is the least classical energy at which the two states meet, with the carrier at its band's edge. Tunnelling or a crossing off the line can make a real activation energy far lower, and a repulsive centre's field adds to it. Marcus's is (released − λ)²/4λ, for the mean relaxation energy λ, where the two are within twofold. A capture is inverted if it releases more than the final charge's relaxation energy. Light's energies are vertical ones, between the level and that band's edge. They're given where they lie in the gap and both charges keep the carrier on the defect, and don't show that it glows. A width is at half height, for a Gaussian. It takes one vibration along the line for all those in the cell, and so is narrower than they would give wherever soft and stiff ones both take part. A cross-section is for direct capture by many phonons alone, into one final structure, and is the coefficient over √(3kT/m), with the density-of-states mass. It leaves out capture through excited or hydrogen-like states, other vibrations, Auger capture and light, so a real one can be far larger. The carrier is taken to be in its band, though many oxides trap holes by themselves. A host's atom between the sites, with an empty site beside it, has sometimes just swung aside by about 1 Å, with its bonds whole. A small v is a vacancy.", "band_gap_eV": {"HSE06": 5.59, "DD-r²SCAN": 6.65, "HISS": 6.62, "r²SCAN": 4.91}, "level_above_valence_band_eV": {"HSE06": 2.93, "DD-r²SCAN": 3.48, "HISS": 3.42, "r²SCAN": 2.44}, "distance_between_the_minima_u½Å": {"HSE06": 1.36, "DD-r²SCAN": 1.37, "HISS": 1.33, "r²SCAN": 1.41}, "longest_move_of_an_atom_Å": {"HSE06": 0.12, "DD-r²SCAN": 0.12, "HISS": 0.11, "r²SCAN": 0.13}, "part_of_each_relaxation_energy_from_ions_beyond_the_cell_eV": 0.2, "states": [{"charge": 0, "net_spin_μB": 1, "structure_in_HSE06": "One Si lies on a 4-fold site of N, with 4 Al at 2.22 to 2.27 Å.", "relaxation_energy_eV": {"HSE06": 0.68, "DD-r²SCAN": 0.72, "HISS": 0.74, "r²SCAN": 0.67}, "phonon_energy_meV": {"HSE06": 47, "DD-r²SCAN": 48, "HISS": 51, "r²SCAN": 45}, "Huang_Rhys_factor": {"HSE06": 12.0, "DD-r²SCAN": 12.0, "HISS": 12.0, "r²SCAN": 12.0}}, {"charge": -1, "net_spin_μB": 0, "structure_in_HSE06": "One Si lies on a 4-fold site of N, with 4 Al at 2.19 to 2.23 Å.", "relaxation_energy_eV": {"HSE06": 0.7, "DD-r²SCAN": 0.73, "HISS": 0.75, "r²SCAN": 0.69}, "phonon_energy_meV": {"HSE06": 48, "DD-r²SCAN": 49, "HISS": 51, "r²SCAN": 46}, "Huang_Rhys_factor": {"HSE06": 12.0, "DD-r²SCAN": 13.0, "HISS": 13.0, "r²SCAN": 12.0}}], "electron_capture": {"reaction": "Si_N(0) + e⁻ → Si_N(-1)", "centre": "neutral", "energy_released_eV": {"HSE06": 2.66, "DD-r²SCAN": 3.17, "HISS": 3.2, "r²SCAN": 2.47}, "Marcus's_barrier_eV": {"HSE06": 1.4, "DD-r²SCAN": 2.07, "HISS": 2.03, "r²SCAN": 1.17}, "emitted_light_eV": {"HSE06": 1.96, "DD-r²SCAN": 2.44, "HISS": 2.45, "r²SCAN": 1.78}, "its_width_at_0_K_eV": {"HSE06": 0.51, "DD-r²SCAN": 0.52, "HISS": 0.53, "r²SCAN": 0.5}, "absorbed_light_that_frees_the_carrier_eV": {"HSE06": 3.35, "DD-r²SCAN": 3.89, "HISS": 3.94, "r²SCAN": 3.13}, "doubts_on_the_cross_section": "In HSE06 the capture releases over three times its relaxation energy, where one vibration gives far too little, and other routes usually take over. The coupling along the line is very weak, as it is where symmetry forbids it, so other vibrations, or a band just past the edge, may carry the capture.", "direct_multiphonon_cross_section_at_300_K_cm²": {"HSE06": "under 1e-24", "DD-r²SCAN": "under 1e-24", "HISS": "under 1e-24", "r²SCAN": "under 1e-24"}, "in_HSE06": {"coupling_eV_per_u½Å": 0.0003, "coupling_taken_at": "Si_N(-1)", "Sommerfeld_factor_at_300_K": 1.0}}, "hole_capture": {"reaction": "Si_N(-1) + h⁺ → Si_N(0)", "centre": "attractive", "energy_released_eV": {"HSE06": 2.93, "DD-r²SCAN": 3.48, "HISS": 3.42, "r²SCAN": 2.44}, "barrier_rests_on_an_extended_curve_in": "HSE06, DD-r²SCAN, HISS and r²SCAN", "barrier_on_the_curves_eV": {"DD-r²SCAN": "over 2.5", "HISS": "over 2.5"}, "Marcus's_barrier_eV": {"HSE06": 1.81, "DD-r²SCAN": "over 2.5", "HISS": 2.4, "r²SCAN": 1.14}, "emitted_light_eV": {"HSE06": 2.25, "DD-r²SCAN": 2.76, "HISS": 2.68, "r²SCAN": 1.77}, "its_width_at_0_K_eV": {"HSE06": 0.49, "DD-r²SCAN": 0.51, "HISS": 0.52, "r²SCAN": 0.48}, "absorbed_light_that_frees_the_carrier_eV": {"HSE06": 3.63, "DD-r²SCAN": 4.21, "HISS": 4.17, "r²SCAN": 3.13}, "doubts_on_the_cross_section": "In HSE06 the capture releases over three times its relaxation energy, where one vibration gives far too little, and other routes usually take over. An attractive centre often captures much faster through its hydrogen-like states.", "direct_multiphonon_cross_section_at_300_K_cm²": {"HSE06": "under 1e-24", "DD-r²SCAN": "under 1e-24", "HISS": "under 1e-24", "r²SCAN": 4.4e-23}, "in_HSE06": {"coupling_eV_per_u½Å": 0.0057, "coupling_taken_at": "Si_N(0)", "Sommerfeld_factor_at_300_K": 16.0}}, "agreement_between_methods": {"the_level_lies": {"in the gap's upper half": "HSE06, DD-r²SCAN and HISS", "in the gap's lower half": "r²SCAN"}, "the_lower_barrier_on_the_curves_is": {"the electron's": "HSE06, DD-r²SCAN, HISS and r²SCAN"}, "the_electron's_capture_is": {"inverted": "HSE06, DD-r²SCAN, HISS and r²SCAN"}, "the_hole's_capture_is": {"inverted": "HSE06, DD-r²SCAN, HISS and r²SCAN"}, "range_of_λ_among_the_hybrids_as_percent_of_its_mean": 7}, "atoms_in_HSE06": {"orbital_that_takes_the_carrier": "By Löwdin's projections at x = 0.5 and one k-point, which can make like atoms differ, it has 50% on Si1 (mostly p), 9% on Al4 (mostly p), 8% on Al3 (mostly p), 6% on N1 (mostly p) and 6% on N2 (mostly p), and 3% on the half of the atoms that is furthest from the defect.", "bonds_and_near_distances_that_change_most_Å_from_0_to_-1": ["Al4–Si1 2.269 → 2.192", "Al3–Si1 2.264 → 2.193", "Al5–N4 1.942 → 1.994", "Al6–N1 1.883 → 1.841", "N2–Al7 1.883 → 1.841", "Al4–N3 1.857 → 1.897"], "columns": "atom | place at x = 0, in Å from the defect's middle | move to x = 1, in Å | moments at x = 0 and 1, in μB | Bader charges likewise", "nearest_atoms": ["Si1 | 0.00 0.00 0.00 | 0.00 0.04 0.09 | 0.41 0.00 | -2.18 -2.76", "Al1 | -0.02 -2.07 0.82 | 0.02 0.04 -0.02 | 0.03 0.00 | 2.40 2.39", "Al2 | 0.02 0.04 -2.25 | -0.02 0.01 0.12 | 0.02 0.00 | 2.42 2.40", "Al3 | 1.76 1.16 0.82 | 0.03 -0.07 -0.02 | 0.10 0.00 | 2.39 2.39", "Al4 | -1.77 1.14 0.85 | -0.02 -0.05 -0.05 | 0.11 0.00 | 2.39 2.39", "Al5 | 0.00 0.04 3.10 | 0.00 0.01 -0.08 | 0.01 0.00 | 2.48 2.48", "N1 | 3.13 0.08 0.10 | 0.08 -0.01 0.00 | 0.07 0.00 | -2.46 -2.50", "N2 | -3.13 0.08 0.10 | -0.08 0.00 -0.01 | 0.06 0.00 | -2.46 -2.50", "N3 | -1.61 0.99 2.70 | -0.03 0.01 0.00 | 0.01 0.00 | -2.49 -2.50", "Al6 | 4.69 0.95 0.69 | 0.02 0.01 0.01 | 0.01 0.00 | 2.48 2.48", "Al7 | -4.69 0.95 0.69 | -0.02 0.01 0.01 | 0.01 0.00 | 2.48 2.48", "N4 | 0.00 0.05 5.05 | 0.00 0.00 -0.03 | 0.00 0.00 | -2.47 -2.47"]}, "curves_in_HSE06": {"columns": "x | Q in u½Å | the cell's energy in eV above its own minimum, of Si_N(0) | of Si_N(-1). Brackets mark a point that the curve leaves out, as one charge's electrons are changing their state there or before it, and a dash one that wasn't obtained.", "points": ["-2.32 | -3.17 | 2.594 | 5.250", "-1.70 | -2.32 | 1.397 | 3.534", "-1.11 | -1.51 | 0.599 | 2.193", "-0.54 | -0.73 | 0.140 | 1.177", "0.00 | 0.00 | 0.000 | 0.503", "0.25 | 0.34 | 0.030 | 0.284", "0.50 | 0.68 | 0.122 | 0.126", "0.75 | 1.02 | 0.273 | 0.032", "1.00 | 1.36 | 0.483 | 0.000", "1.53 | 2.08 | (0.990) | 0.141", "2.09 | 2.84 | – | 0.600", "2.66 | 3.62 | – | 1.399", "3.26 | 4.45 | – | 2.598"]}, "host_crystal": {"primitive_cell_Å": ["3.1071 0.0000 0.0000", "-1.5536 2.6908 0.0000", "0.0000 0.0000 4.9789"], "supercell_matrix": [[-4, 0, 0], [1, -2, 2], [2, 5, 0]], "nearest_image_Å": 12.4, "means_over_directions_in_r²SCAN": {"optical_permittivity": 4.24, "static_permittivity": 8.23, "mean_longitudinal_optical_phonon_meV": 113}, "masses_of_one_band_and_valley_in_HSE06": {"electron": {"density_of_states": 0.3, "harmonic_mean": 0.3}, "hole": {"density_of_states": 1.6, "harmonic_mean": 0.64}}}, "run_times": ["HSE06 relaxation and search for lower electronic states in our DFT code, 3 runs (160 atoms): 17 to 29 s each on one H100.", "HSE06 in our DFT code: both charges' relaxations, the points of both curves, and the searches for lower electronic states (160 atoms): 121 s on one H100.", "HSE06 relaxation of the perfect supercell, and band edges in the primitive cell, in our DFT code (160 atoms): 16 s on one H200.", "HSE06 electron–phonon couplings with the band edges in our DFT code (160 atoms): 86 s on one H100.", "DD-r²SCAN in our DFT code: both charges' relaxations, the points of both curves, and the searches for lower electronic states (160 atoms): 152 s on one H100.", "DD-r²SCAN relaxation of the perfect supercell, and band edges in the primitive cell, in our DFT code (160 atoms): 17 s on one H200.", "HISS in our DFT code: both charges' relaxations, the points of both curves, and the searches for lower electronic states (160 atoms): 192 s on one H100.", "HISS relaxation of the perfect supercell, and band edges in the primitive cell, in our DFT code (160 atoms): 34 s on one H200.", "r²SCAN in our DFT code: both charges' relaxations, the points of both curves, and the searches for lower electronic states (160 atoms): 712 s on 32 vCPUs (AMD EPYC 9755).", "r²SCAN relaxation of the perfect supercell, and band edges in the primitive cell, in our DFT code (160 atoms): 12 s on one H200."]}